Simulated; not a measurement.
{"formula": "RbPuSiS4", "space_group": "P-1", "property": "magnetic ground state among collinear orders", "method": {"name": "r²SCAN+rVV10", "program": "dft", "known_error": "On compounds of Ce, Yb and the actinides in our tests, it told rightly whether a magnet has a net moment or is an antiferromagnet in 29 of 41, and gave moments to 30 of 43 that have no magnetic order."}, "notes": ["The moments are spins alone, and a site's is that within a sphere whose radius is about 0.4 of its atom's shortest bond.", "The values with spin–orbit coupling rest on a further run, with no atom moved and the spins started along c. All the others leave it out. A small change in an actinide's spin doesn't show that the coupling matters little.", "A partly filled 5f shell has several states in r²SCAN, and a calculation can end in one that is up to 0.1 eV per atom above the lowest, with another gap and another ranking of the magnetic orders. An order of the 5f electrons can distort a crystal far more here than it really does: in our tests it strained a cubic one by 3.5%.", "The moments on plutonium are the spins alone, without the orbital moment, which opposes the spin and is usually as large or larger. The real moments on plutonium, and their order, may be quite different, or they may vanish. With five 5f electrons plutonium's real moment is about 1 μB at most, and with six it is zero, so a larger spin here doesn't mean a larger real moment.", "r²SCAN puts the filled 5f levels of plutonium too high and the empty ones too low, so the real gap may be much wider than r²SCAN's.", "With spin–orbit coupling a gap in r²SCAN+rVV10 is usually too narrow, so it needn't be nearer the real one than the gap without."], "caution": "Some of these results are doubtful; see the notes after them.", "structure": {"cell": {"a": 6.458, "b": 6.64, "c": 8.888, "alpha": 89.67, "beta": 71.6, "gamma": 85.09}, "sites": [["Rb", "2i", 0.2267, 0.25, 0.0638], ["Pu", "2i", 0.2683, 0.2857, 0.5477], ["Si", "2i", 0.287, 0.7477, 0.3218], ["S", "2i", 0.0869, 0.764, 0.1755], ["S", "2i", 0.0949, 0.7267, 0.5644], ["S", "2i", 0.4821, 0.5111, 0.7275], ["S", "2i", 0.4884, 0.9901, 0.2966]], "relaxed_in": "r²SCAN+rVV10", "starting_structure": "a calculated one from the Alexandria database"}, "values": {"magnetic_order": "ferromagnetic", "kind_of_order_is_decided_in_this_method": false, "net_moment_μB_per_formula_unit": 5.0, "magnetisation_T": 0.32, "site_moments_μB": {"Pu": 4.76}, "with_spin_orbit": {"sizes_of_spin_moments_μB": {"Pu": 4.59}, "net_spin_moment_μB_per_formula_unit": 4.85}, "without_it_on_the_same_k_points": {"sizes_of_spin_moments_μB": {"Pu": 4.76}, "net_spin_moment_μB_per_formula_unit": 5.0}, "list_of_orders_from_another_structure_or_filling": [{"order": "spins opposed in half of the Pu–Pu pairs at 4.35 Å, half at 5.03 Å, none at 6.45 Å, all at 6.53 Å and half at 8.31 Å", "energy_meV_per_magnetic_atom": -42}, {"order": "spins opposed in half of the Pu–Pu pairs at 4.35 Å, half at 5.03 Å, all at 6.45 Å, all at 6.53 Å and half at 8.31 Å", "energy_meV_per_magnetic_atom": -41}, {"order": "parallel spins", "energy_meV_per_magnetic_atom": 0}, {"order": "spins opposed in none of the Pu–Pu pairs at 4.35 Å, none at 5.03 Å, none at 6.45 Å, none at 6.53 Å and all at 8.31 Å", "energy_meV_per_magnetic_atom": 0.0}]}, "ground_state": {"method": "r²SCAN+rVV10", "program": "dft", "energy_above_hull_meV_per_atom": 0}, "notes_on_the_results": {"notes": ["By their coarse meshes of k-points, the list's energies can be several meV off.", "The crystal's relaxation began in space group P2_1/m with 14 atoms in the primitive cell, and didn't keep that symmetry.", "The magnetic order is undecided, since an order that lay near or below parallel spins in rougher runs has no final run on this structure. The values are for the lowest that has one.", "This is the lowest state found from ten collinear starts. The list's distances and energies, per Pu, are from rougher runs with fewer k-points, on the structure to which parallel spins first relaxed. With the two compared states relaxed and with the full k-points, the best other state lies 5.2 meV per Pu higher. The list leaves out further states, from +1.3 up.", "Parallel spins gain 93 meV per Pu by a distortion that changes the crystal's symmetry, to which an opposed order led. Much of that gain may come from another filling of the f orbitals, and not from the atoms' moves.", "Another order, which lay 41 meV per Pu below parallel spins in the rougher runs, has no final run on this state's structure. So their lead may be smaller.", "The list is from before parallel spins gained 93 meV per Pu, so its differences hold much of that gain, and aren't couplings of the spins."]}}